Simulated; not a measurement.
{"step": "Si–H → bare Si + H on a nearby anion", "site": "a dangling bond on Si, backed by two N and one O", "place": "3.4 Å into the amorphous Si₂N₂O from interface 2, Si(001) under Si₂N₂O", "stack": "Si₂N₂O on Si(001)", "series": ["the step X–H → bare X + H on a nearby anion (X is the site's own atom), at the dangling bonds in a stack of Si₂N₂O on Si(001)"], "model": "The clean cell has 244 atoms and is 11.5 × 11.5 Å in the plane. It repeats 18 Å of Si and 10 Å of amorphous Si₂N₂O, with no vacuum. In the plane the Si has r²SCAN's lattice constant (a = 5.444 Å). The film is one small, fully bonded network of about 2.9 g/cm³, which stands in for the glass. The channel's atoms with one, two and three bonds to O or N number 2, 6 and 1 at interface 1, and 2, 6 and 1 at interface 2. The cell is one of 48 networks that were annealed by switching bonds under a model of springs, with eight H atoms on chosen sorts of site. The learned potential PET-MAD relaxed the lowest, and r²SCAN chose among eight for a low energy, a clean gap, a small field in the channel and a usual density. The first choice broke bonds as it aged, and this is a later one. The cell was aged until 47 anneals and pushes with PET-MAD proposed nothing that r²SCAN put 0.01 eV lower. r²SCAN then relaxed its atoms and its period. A real interface has many local structures, and this is only one.", "method": "Plane-wave PAW DFT in our DFT code, with waves that fade out about a cutoff of 510 eV and end at 561, the one k-point (¼, ¼, ¼) and 0.01 eV of Gaussian smearing. A model of springs sketched routes for this step, with its possible partners and the sides from which they meet. A learned potential followed those, and proposed 4 routes. The meta-GGA r²SCAN took a single point at each one's top, and relaxed the ends of each, with all atoms free in a fixed lattice. It ran a climbing-image nudged elastic band of five inner images on 2 of them, and the one with about the lowest top is given, with a preference for the named bonds and for low ends. The screened hybrid HSE06 then relaxed that route's ends and band again. The values in the double range-separated hybrid HISS are single points on HSE06's structures. The values in the GGA RPBE are single points on r²SCAN's structures. The periodic images of each stage's fitted dipole are removed by this study's own model of layered dielectrics. Every functional's start, top and end were solved with a search for lower electronic states. This is one step at one site of one model, and another mechanism can be lower. The energies have no vibrations, tunnelling or temperature.", "known_errors": "Against 10 measured activation energies of H₂'s reaction with dangling bonds and of the H's loss, with zero-point terms, HSE06 was 0.35 eV off on average (16% of their size). That missed our marks, but beat predicting no change between like cases. The others' mean misses were: HISS 0.36 eV (17%), r²SCAN 0.39 eV (18%). At the Si and Ge of a channel, its barriers counted from H₂ in the gas were on average 0.33 eV too low (21%), and its energies to free an H atom 0.48 eV too high (18%). Some of the measured barriers count from H₂ dissolved in the oxide, which could move that first error by 0.1 eV (6%) either way. Those are all in Si, SiGe, SiC or SiO₂, and no other material's, passivant's or step's energy was checked. In 162 cases drawn at random, a wider search from another seed found a top over 0.1 eV lower in r²SCAN for 11, by up to 1.05 eV (65% of its barrier). In 124 cases, VASP's r²SCAN barrier on the same structures differed by 0.01 eV on average (0.9%).", "conventions": "The reaction energy is the end's less the start's. Each is this route's own local minimum, with the reactants or the products side by side, and their lowest form can lie well under it. Atoms keep their numbers in the clean stack, but for added ones and the site's own H, which follow those, and z runs across the layers. Each near atom is given in one periodic image, so a bond may cross the cell's edge. An IAO charge is an atom's charge in our DFT code's intrinsic atomic orbitals.", "bonds_in_HSE06": {"broken": ["Si175–H245"], "formed": ["O243–H245"]}, "barrier_eV": {"HSE06": 2.94, "HISS": 3.27, "r²SCAN": 2.97, "RPBE": 2.57}, "reverse_barrier_eV": {"HSE06": 0.36, "HISS": 0.39, "r²SCAN": 0.35, "RPBE": 0.36}, "reaction_energy_eV": {"HSE06": 2.58, "HISS": 2.89, "r²SCAN": 2.62, "RPBE": 2.21}, "agreement_of_the_functionals": {"spread_of_the_barrier": "0.70 eV, or 24% of HSE06's barrier", "all_give_the_reaction_energy_one_sign": true}, "paths": {"HSE06": {"distance_along_it_angstrom": [0.0, 0.48, 1.02, 1.49, 2.03, 2.68, 3.32], "uncorrected_energy_eV": [0.0, 0.08, 0.77, 2.41, 2.94, 2.75, 2.59], "lengths_angstrom": {"Si175–H245": [1.43, 1.43, 1.53, 1.86, 2.28, 2.77, 3.27], "O243–H245": [2.04, 1.99, 1.74, 1.27, 1.0, 0.97, 1.0]}}, "r²SCAN": {"distance_along_it_angstrom": [0.0, 0.49, 1.02, 1.55, 2.07, 2.7, 3.32], "uncorrected_energy_eV": [0.0, 0.08, 0.7, 2.48, 2.98, 2.78, 2.63], "lengths_angstrom": {"Si175–H245": [1.43, 1.43, 1.5, 1.88, 2.27, 2.77, 3.25], "O243–H245": [2.05, 1.99, 1.77, 1.27, 1.0, 0.98, 1.0]}}}, "hydrogen's_vibrations_in_r²SCAN": {"moving_atoms_with_all_others_held": ["H245"], "harmonic_modes_per_cm": {"start": [732, 993, 2533], "top": ["83i", 1120, 2890], "end": [743, 1183, 2940]}, "zero_point_energy_to_add_eV": {"barrier": {"H": -0.015, "D": -0.011}, "reverse_barrier": {"H": -0.053, "D": -0.038}, "reaction_energy": {"H": 0.038, "D": 0.027}}}, "rates": {"about": "Estimates as (kT/h) exp(−barrier/kT), with any zero-point term above, and with no entropy or tunnelling. They are for atoms that already lie as at that end, so the supply of a reactant isn't in them. A barrier under 0.15 eV has none, nor has a path with no top between its ends, or an end that is held or that lies over a dip. The isotope ratio is from the harmonic partition functions of the modes above. An error of 0.1 eV is a factor of 18 at 125 °C, and of 6 at 400 °C.", "forward at 125 °C": {"log10_per_second": {"HSE06": -24.1, "HISS": -28.3, "r²SCAN": -24.5, "RPBE": -19.4}, "spread_in_decades": 8.9, "rate_over_that_with_D_for_every_moving_H": 1.3}, "forward at 400 °C": {"log10_per_second": {"HSE06": -8.8, "HISS": -11.2, "r²SCAN": -9.0, "RPBE": -6.0}, "spread_in_decades": 5.2, "rate_over_that_with_D_for_every_moving_H": 1.3}, "reverse at 125 °C": {"log10_per_second": {"HSE06": 9.0, "HISS": 8.7, "r²SCAN": 9.2, "RPBE": 9.0}, "spread_in_decades": 0.5, "rate_over_that_with_D_for_every_moving_H": 1.7}, "reverse at 400 °C": {"log10_per_second": {"HSE06": 10.8, "HISS": 10.6, "r²SCAN": 10.9, "RPBE": 10.8}, "spread_in_decades": 0.3, "rate_over_that_with_D_for_every_moving_H": 1.5}}, "electrons_in_HSE06": {"gap of Si, eV": 1.13, "start": {"iao_charges": {"H245": -0.15, "Si175": 1.38, "O243": -0.89}}, "top": {"iao_charges": {"H245": 0.37, "Si175": 0.95, "O243": -0.74}, "localised orbitals over the valence edge of Si": [{"eV": -1.0, "spin": "both", "filling": 1.0, "largest_shares": {"Si175": 0.23, "H245": 0.1, "Si193": 0.06, "N160": 0.06}}]}, "end": {"iao_charges": {"H245": 0.4, "Si175": 1.11, "O243": -0.75}}}, "ends_in_HSE06": {"start": [{"atom": "H245", "bonds_angstrom": {"Si175": 1.432}}, {"atom": "Si175", "bonds_angstrom": {"H245": 1.432, "O232": 1.67, "N151": 1.706, "N160": 1.752}, "bond_angles_degrees": [96.7, 104.5, 109.0, 110.9, 117.5, 117.9]}, {"atom": "O243", "bonds_angstrom": {"Si214": 1.594, "Si193": 1.624}, "bond_angles_degrees": [143.5]}], "end": [{"atom": "H245", "bonds_angstrom": {"O243": 0.995}}, {"atom": "Si175", "bonds_angstrom": {"O232": 1.699, "N151": 1.733, "N160": 1.78}, "bond_angles_degrees": [101.9, 105.2, 113.9]}, {"atom": "O243", "bonds_angstrom": {"H245": 0.995, "Si214": 1.644, "Si193": 1.882}, "bond_angles_degrees": [111.6, 114.7, 132.0]}]}, "near_atoms_in_HSE06_angstrom": {"start": {"H245": [0.41, -0.82, -0.79], "O243": [-0.78, 0.77, -0.28], "Si193": [-0.53, 1.14, -1.84], "Si214": [-1.91, 0.53, 0.82], "Si175": [0.84, -2.15, -1.08], "O229": [1.06, 1.06, 2.07], "O242": [-2.48, -1.0, 0.56], "O232": [2.1, -2.19, 0.02], "N126": [0.85, 2.19, -1.76], "N154": [-1.62, 0.51, 2.5], "Si218": [1.6, 2.48, 1.43], "Si4": [-0.02, 0.62, 3.23], "N160": [-0.47, -3.29, -0.88], "O222": [-0.26, -0.06, -2.88], "N139": [0.3, 3.29, 0.62], "N148": [-2.14, 1.47, -2.52], "N164": [2.78, 2.13, 0.25], "N132": [-3.09, 1.79, 0.61], "N151": [1.24, -2.25, -2.74], "O228": [2.27, 0.22, -2.99], "Si186": [1.08, -0.72, -3.44], "Si198": [2.2, -3.55, 0.93], "Si192": [0.17, -4.52, 0.14], "N162": [1.86, -4.7, -0.32]}, "top, those over 0.1 Å from the start": {"H245": [0.0, 0.0, 0.0], "O243": [-0.66, 0.74, -0.06], "Si193": [-0.37, 0.86, -1.89], "Si214": [-1.98, 0.52, 0.93], "Si175": [0.61, -1.85, -1.18], "O232": [1.86, -2.0, -0.03], "N126": [0.89, 2.08, -1.72], "N160": [-0.54, -3.2, -0.9], "O222": [-0.2, 0.15, -3.36], "N148": [-2.06, 1.3, -2.41], "N151": [1.12, -2.2, -2.81], "Si186": [1.12, -0.72, -3.6], "Si198": [2.11, -3.37, 0.84], "Si192": [0.14, -4.43, 0.1]}, "end, those over 0.1 Å from the start": {"H245": [0.17, 0.86, 0.61], "O243": [-0.64, 0.81, 0.03], "Si193": [-0.3, 0.67, -1.81], "Si214": [-1.99, 0.51, 0.93], "Si175": [0.52, -1.8, -1.25], "O229": [0.96, 1.15, 2.01], "O232": [1.74, -1.92, -0.07], "N126": [0.92, 2.02, -1.67], "N154": [-1.68, 0.5, 2.59], "Si218": [1.61, 2.6, 1.44], "N160": [-0.59, -3.15, -0.91], "O222": [-0.16, 0.23, -3.43], "N148": [-2.03, 1.17, -2.35], "N151": [1.07, -2.18, -2.86], "O228": [2.32, 0.14, -3.05], "Si186": [1.12, -0.7, -3.66], "Si198": [2.07, -3.29, 0.8], "Si192": [0.1, -4.39, 0.09], "N162": [1.82, -4.55, -0.38]}}, "other_routes_in_r²SCAN": ["Its top lies 0.75 eV under the given one's, and in it Si175–O222 also breaks."], "run_times": ["r²SCAN relaxation in our DFT code (244 atoms): 43 s on 16 vCPUs (AMD EPYC).", "r²SCAN single point with a search for lower states in our DFT code, 4 runs (244 atoms): 87 to 150 s each on 16 vCPUs (AMD EPYC, Intel Xeon, Intel Xeon 6975P-C).", "sketches of the reaction's routes from a model of springs: 3 s on 2 vCPUs (Intel Xeon).", "searches for saddles and their ends with a learned potential, and not DFT (244 atoms): 25 s on one shared H100.", "r²SCAN single point in our DFT code, 4 runs (244 atoms): 28 to 78 s each on 16 vCPUs (AMD EPYC, Intel Xeon 6975P-C, Intel Xeon Platinum 8375C, Intel Xeon Platinum 8488C).", "r²SCAN relaxation of a reaction's end in our DFT code, 2 runs (244 atoms): 69 to 184 s each on 16 vCPUs (AMD EPYC, Intel Xeon 6975P-C).", "r²SCAN relaxation of a reaction's end in our DFT code, 6 runs (244 atoms): 9 to 18 s each on one H100.", "r²SCAN elastic band in our DFT code, 2 runs (244 atoms): 723 to 1,375 s each on 16 vCPUs (Intel Xeon).", "HSE06 relaxation in our DFT code (244 atoms): 251 s on 16 vCPUs (AMD EPYC).", "HSE06 single point with a search for lower states in our DFT code (244 atoms): 364 s on 32 vCPUs (AMD EPYC).", "HSE06 relaxation of a reaction's end in our DFT code, 2 runs (244 atoms): 14 s each on one H100.", "HSE06 elastic band in our DFT code (244 atoms): 72 s on one H100.", "HSE06 single point with a search for lower states in our DFT code, 3 runs (244 atoms): 32 to 39 s each on one H100.", "HISS single point with a search for lower states in our DFT code, 3 runs (244 atoms): 45 to 77 s each on one H100.", "HISS single point with a search for lower states in our DFT code (244 atoms): 365 s on 32 vCPUs (AMD EPYC).", "RPBE single point with a search for lower states in our DFT code, 4 runs (244 atoms): 56 to 183 s each on 16 vCPUs (AMD EPYC, Intel Xeon).", "r²SCAN displacements of hydrogen in our DFT code, 3 runs (244 atoms): 173 to 250 s each on 16 vCPUs (AMD EPYC, Intel Xeon)."]}